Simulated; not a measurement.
{"formula": "MoTe2", "space_group": "P6_3/mmc", "property": "a dopant's or impurity's charge states, levels and formation energy", "of": {"defect": "Cr on Mo's site"}, "series": ["Guests on Mo's site in MoTe2 (P6_3/mmc)", "Cr on Mo's site in different crystals"], "results": {"r²SCAN+rVV10": {"method": {"name": "r²SCAN+rVV10 supercell at one k-point, searched from several starting structures in PBEsol, corrected for its size, and set against HSE06's band edges, with the energies of the states that are stable or nearly so from a larger supercell of 114 atoms at four k-points", "program": "VASP 6.6.1 for the supercells and the alignment of the band edges, and our DFT code for the host's permittivities, gap in HSE06 and competing phases, with our own scripts for the search, the relaxations and the size correction", "known_error": "As it's run here, against 45 measured levels of 3d metals on a site (19 in Si or Ge), this method was 0.21 eV off on average, or 17% of the gap (101% at worst), and mostly too high, where guessing mid-gap is 24% off. Any that it didn't find in the gap (8) count as at its edge. That missed our pass mark, since it often mistook the change from one guest to another. As it's run here, 30 levels of 3d metals were 0.19 eV from measured ones on average, or 22% of their mean depth, and mostly too high. Any that it didn't find in the gap (1) count as at its edge. The tests of the method as it's run here weren't blind: the calculation, and our rules for which values count, were refined after results on those cases had been seen, though nothing was fitted to them. With earlier builds and no larger supercell, a blind test passed our mark on 28 levels of Ti to Cu, nearly all in tetrahedral semiconductors, whose depths were 0.18 eV from measured ones on average (21% of the mean depth), though both in gaps of over 3.5 eV were 0.8 eV too high. Formation energies were checked only for 8 interstitial 3d metals in Si, and were 0.43 eV (16%) from measured ones on average, and mostly too low.", "formation_energies": "They are VASP's, all raised by 0.03 eV, which is our DFT code's difference from it on single points at a charge of −1, each with its own elements. That is because VASP's PAW files here are lighter."}, "values": {"host_band_gap_in_HSE06_eV": 1.19, "stable_charges": null, "transition_levels": [{"charges": "0/-1", "above_valence_band_eV": null, "below_conduction_band_eV": null}, {"charges": "-1/-2", "above_valence_band_eV": 1.12, "below_conduction_band_eV": 0.06}], "formation_energy_with_fermi_level_at_valence_band_top_eV": {"0": null, "-1": 1.86, "-2": 2.98}, "formation_energy_with_fermi_level_in_mid_gap_eV": null, "growth_for_these_energies": {"favours_the_defect": "most", "chemical_potentials_from_elements_at_0_K_eV": {"Cr": -1.16, "Mo": -0.92}, "in_equilibrium_with": ["elemental Te", "solid Cr₅Te₈ from the Materials Project"]}, "unpaired_electrons": {"0": null, "-1": 1, "-2": 2}}, "bader_charges": {"method": "Bader's partition of r²SCAN+rVV10's density in our DFT code, on VASP's structures and spins, in units of e. They are usually much smaller than formal charges.", "by_the_cell's_charge": {"0": {"guest": 0.87, "atom_that_it_replaces": 0.68, "nearest_neighbours": [{"element": "Te", "count": 6, "mean_charge": -0.39, "in_the_perfect_crystal": -0.34}]}, "−1": {"guest": 0.86, "atom_that_it_replaces": 0.68, "nearest_neighbours": [{"element": "Te", "count": 6, "mean_charge": -0.42, "in_the_perfect_crystal": -0.34}]}, "−2": {"guest": 0.87, "atom_that_it_replaces": 0.68, "nearest_neighbours": [{"element": "Te", "count": 6, "mean_charge": -0.45, "in_the_perfect_crystal": -0.34}]}}}, "second_code": {"method": "Our DFT code repeated the stable states in r²SCAN+rVV10 as single points on VASP's structures and spins, with its own PAW files and its own energies of the elements. It then searched each for a lower electronic state, with the spin free and the atoms held. The structures, the band edges, any change in a larger supercell and any hydrogen-like estimate are taken from the first calculation, so those aren't checked.", "levels_above_valence_band": {"(−1/−2)": {"VASP_eV": 1.12, "dft_eV": 1.13, "difference_as_percent_of_the_gap": 0.3}}, "search_by_charge": {"0": "It found a state 0.23 eV below its first run, with opposed moments and no net spin.", "−1": "It found no state more than 0.05 eV lower.", "−2": "It found no state more than 0.05 eV lower."}}}, "HSE06": {"method": {"name": "HSE06 supercell at one k-point, with the atoms relaxed from where r²SCAN+rVV10 left them after a search in PBEsol, and corrected for its size, with r²SCAN+rVV10's changes of energy in a larger supercell of 114 atoms at four k-points", "program": "Our DFT code, after the semilocal runs in VASP 6.6.1, with our own scripts for the search, the relaxations and the size correction", "known_error": "As it's run here, against 45 measured levels of 3d metals on a site (19 in Si or Ge), this method was 0.18 eV off on average, or 16% of the gap (101% at worst), where guessing mid-gap is 24% off. Any that it didn't find in the gap (7) count as at its edge. That missed our pass mark, since it often mistook the change from one guest to another. As it's run here, 30 levels of 3d metals were 0.18 eV from measured ones on average, or 21% of their mean depth. Any that it didn't find in the gap (5) count as at its edge. The tests of the method as it's run here weren't blind: the calculation, and our rules for which values count, were refined after results on those cases had been seen, though nothing was fitted to them."}, "values": {"host_band_gap_eV": 1.21, "stable_charges": null, "transition_levels": [{"charges": "0/-1", "above_valence_band_eV": null, "below_conduction_band_eV": null}, {"charges": "-1/-2", "above_valence_band_eV": null, "below_conduction_band_eV": null}]}}, "DD-RSH-CAM": {"method": {"name": "DD-RSH-CAM supercell at one k-point, with the atoms relaxed from where r²SCAN+rVV10 left them after a search in PBEsol, and corrected for its size, with r²SCAN+rVV10's changes of energy in a larger supercell of 114 atoms at four k-points", "program": "Our DFT code, after the semilocal runs in VASP 6.6.1, with our own scripts for the search, the relaxations and the size correction", "known_error": "As it's run here, against 42 measured levels of 3d metals on a site (19 in Si or Ge), this method was 0.23 eV off on average, or 19% of the gap (89% at worst), where guessing mid-gap is 24% off. Any that it didn't find in the gap (7) count as at its edge. That missed our pass mark, since it often mistook the change from one guest to another. It gave no value for 3 more. As it's run here, 27 levels of 3d metals were 0.44 eV from measured ones on average, or 51% of their mean depth. We count that as a miss. Any that it didn't find in the gap (7) count as at its edge. It gave no value for 3 more, which may be the harder ones. The tests of the method as it's run here weren't blind: the calculation, and our rules for which values count, were refined after results on those cases had been seen, though nothing was fitted to them."}, "values": {"host_band_gap_eV": 1.14, "stable_charges": null, "transition_levels": [{"charges": "0/-1", "above_valence_band_eV": null, "below_conduction_band_eV": null}, {"charges": "-1/-2", "above_valence_band_eV": null, "below_conduction_band_eV": null}]}}}, "explaining_quantities": {"about": "These are for the first supercell, and the charges that came out stable, except those whose energy is only an estimate. Each functional relaxes from the last one's structure, and stops once it's predicted to gain under 8 meV more (16 in r²SCAN, after its first step), so distances may be a few hundredths of an Å off its own minimum, or still the last one's. One k-point can split bonds that should be equal, by as much as 6% for a soft centre in a narrow gap, and so a splitting of that size doesn't show a real distortion. A guest's move off its site may be false too. Orbitals are Kohn–Sham ones at the supercell's one k-point, which misses the band edges, and count from that functional's own valence-band top with no correction for the cell's charge, so they aren't transition levels. The nearest atoms needn't all be bonded.", "host_band_edges_on_r²SCAN+rVV10's_structure_with_the_mean_potentials_aligned": {"r²SCAN+rVV10": {"valence_band_top_eV": 0.0, "conduction_band_bottom_eV": 0.86}, "HSE06": {"valence_band_top_eV": -0.25, "conduction_band_bottom_eV": 0.94}}, "host_static_permittivity_in_r²SCAN_principal_values": [8.9, 20.4, 20.4], "r²SCAN+rVV10": {"moments_and_shares": "within VASP's atomic spheres", "nearest_atoms_of_the_replaced_atom_Å": {"Te": [2.71, 2.71, 2.72, 2.72, 2.72, 2.72]}, "by_charge": {"0": {"is_settled": false, "nearest_atoms_Å": {"Te": [2.65, 2.65, 2.7, 2.7, 2.71, 2.71]}, "largest_move_of_a_host_atom_Å": 0.15, "the_cell's_moment_μB": 2, "moment_on_the_guest_μB": 2.44, "highest_filled_orbital": {"eV": 0.13, "percent_on_the_guest": 16}, "lowest_empty_orbital": {"eV": 0.34, "percent_on_the_guest": 5}}, "-1": {"is_settled": false, "nearest_atoms_Å": {"Te": [2.66, 2.66, 2.67, 2.67, 2.67, 2.67]}, "guest_off_its_site_Å": 0.02, "largest_move_of_a_host_atom_Å": 0.1, "the_cell's_moment_μB": 1, "moment_on_the_guest_μB": 2.35, "highest_filled_orbital": {"eV": 0.63, "percent_on_the_guest": 18}, "lowest_empty_orbital": {"eV": 0.95, "percent_on_the_guest": 16}}, "-2": {"is_settled": false, "nearest_atoms_Å": {"Te": [2.66, 2.66, 2.67, 2.67, 2.69, 2.69]}, "largest_move_of_a_host_atom_Å": 0.13, "the_cell's_moment_μB": 2, "moment_on_the_guest_μB": 2.49, "highest_filled_orbital": {"eV": 0.9, "percent_on_the_guest": 14}, "lowest_empty_orbital": {"eV": 1.1, "percent_on_the_guest": 0}}}}, "HSE06": {"moments_and_shares": "Hirshfeld's and Voronoi's, in our DFT code", "nearest_atoms_of_the_replaced_atom_Å": {"Te": [2.7, 2.7, 2.71, 2.71, 2.71, 2.71]}, "by_charge": {"0": {"is_settled": false, "nearest_atoms_Å": {"Te": [2.68, 2.69, 2.69, 2.69, 2.7, 2.7]}, "guest_off_its_site_Å": 0.03, "largest_move_of_a_host_atom_Å": 0.06, "the_cell's_moment_μB": 0, "moment_on_the_guest_μB": 2.93, "highest_filled_orbital": {"eV": -0.17, "percent_on_the_guest": 2}, "lowest_empty_orbital": {"eV": 0.94, "percent_on_the_guest": 9}}, "-1": {"is_settled": false, "nearest_atoms_Å": {"Te": [2.67, 2.67, 2.7, 2.7, 2.71, 2.71]}, "guest_off_its_site_Å": 0.11, "largest_move_of_a_host_atom_Å": 0.16, "the_cell's_moment_μB": 1, "moment_on_the_guest_μB": 3.0, "highest_filled_orbital": {"eV": 0.31, "percent_on_the_guest": 8}, "lowest_empty_orbital": {"eV": 1.28, "percent_on_the_guest": 7}}, "-2": {"is_settled": false, "nearest_atoms_Å": {"Te": [2.67, 2.67, 2.67, 2.67, 2.73, 2.73]}, "guest_off_its_site_Å": 0.17, "largest_move_of_a_host_atom_Å": 0.16, "the_cell's_moment_μB": 2, "moment_on_the_guest_μB": 3.05, "highest_filled_orbital": {"eV": 0.67, "percent_on_the_guest": 6}, "lowest_empty_orbital": {"eV": 1.44, "percent_on_the_guest": 0}}}}, "DD-RSH-CAM": {"moments_and_shares": "Hirshfeld's and Voronoi's, in our DFT code", "nearest_atoms_of_the_replaced_atom_Å": {"Te": [2.7, 2.7, 2.71, 2.71, 2.71, 2.71]}, "by_charge": {"0": {"is_settled": false, "nearest_atoms_Å": {"Te": [2.7, 2.7, 2.73, 2.73, 2.73, 2.73]}, "guest_off_its_site_Å": 0.07, "largest_move_of_a_host_atom_Å": 0.08, "the_cell's_moment_μB": 0, "moment_on_the_guest_μB": 3.31, "highest_filled_orbital": {"eV": -0.15, "percent_on_the_guest": 1}, "lowest_empty_orbital": {"eV": 0.87, "percent_on_the_guest": 6}}, "-1": {"is_settled": false, "nearest_atoms_Å": {"Te": [2.7, 2.7, 2.72, 2.72, 2.73, 2.73]}, "guest_off_its_site_Å": 0.09, "largest_move_of_a_host_atom_Å": 0.15, "the_cell's_moment_μB": 1, "moment_on_the_guest_μB": 3.33, "highest_filled_orbital": {"eV": 0.26, "percent_on_the_guest": 5}, "lowest_empty_orbital": {"eV": 1.17, "percent_on_the_guest": 4}}, "-2": {"is_settled": false, "nearest_atoms_Å": {"Te": [2.7, 2.7, 2.7, 2.7, 2.75, 2.75]}, "guest_off_its_site_Å": 0.16, "largest_move_of_a_host_atom_Å": 0.16, "the_cell's_moment_μB": 2, "moment_on_the_guest_μB": 3.36, "highest_filled_orbital": {"percent_on_the_guest": 3}, "lowest_empty_orbital": {"eV": 1.4, "percent_on_the_guest": 0}}}}}, "structure": {"host": {"relaxed_in": "r²SCAN+rVV10", "relaxed_by": "our DFT code", "cell": {"a": 3.542, "c": 14.181}, "sites": [["Mo", "2c", "1/3", "2/3", 0.25], ["Te", "4f", "1/3", "2/3", 0.6235]], "starting_structure": "a measured one from the Crystallography Open Database"}, "defect_in_r²SCAN+rVV10": {"supercell_vectors_Å": [[10.627, 0.0, 0.0], [5.313, 9.203, 0.0], [0.0, 0.0, 14.181]], "the_16_nearest_atoms_from_the_guest_by_charge_Å": {"0, not settled": [["Te", -0.04, 1.97, 1.78], ["Te", -0.04, 1.97, -1.78], ["Te", 1.72, -1.16, 1.73], ["Te", 1.72, -1.16, -1.73], ["Te", -1.75, -1.13, -1.72], ["Te", -1.75, -1.13, 1.72], ["Mo", 1.76, 3.01, 0.0], ["Mo", -1.84, 3.04, 0.0], ["Mo", 3.55, -0.11, 0.0], ["Mo", -3.62, -0.09, 0.0], ["Mo", -1.83, -3.28, 0.0], ["Mo", 1.83, -3.32, 0.0], ["Te", 3.52, 1.93, 1.78], ["Te", 3.52, 1.93, -1.79], ["Te", -3.55, 1.94, 1.8], ["Te", -3.55, 1.94, -1.8]], "-1, not settled": [["Te", -1.75, -1.01, 1.73], ["Te", -1.75, -1.01, -1.73], ["Te", 1.76, -1.01, -1.74], ["Te", 0.01, 2.02, 1.74], ["Te", 1.76, -1.01, 1.74], ["Te", 0.01, 2.02, -1.75], ["Mo", -1.8, 3.12, 0.0], ["Mo", 1.81, 3.13, 0.0], ["Mo", 1.8, -3.13, 0.0], ["Mo", -3.62, 0.0, 0.0], ["Mo", 3.62, -0.01, 0.0], ["Mo", -1.8, -3.15, 0.0], ["Te", -3.53, 2.05, 1.79], ["Te", -3.53, 2.05, -1.79], ["Te", 0.01, -4.09, -1.8], ["Te", 0.01, -4.09, 1.8]], "-2, not settled": [["Te", 1.68, -1.07, 1.77], ["Te", 1.68, -1.07, -1.77], ["Te", -0.1, 2.01, 1.76], ["Te", -0.11, 2.01, -1.76], ["Te", -1.82, -1.03, 1.69], ["Te", -1.82, -1.03, -1.69], ["Mo", 3.52, -0.11, 0.0], ["Mo", 1.65, 3.13, 0.0], ["Mo", 1.69, -3.17, 0.0], ["Mo", -1.92, 3.07, 0.0], ["Mo", -1.92, -3.21, 0.0], ["Mo", -3.76, -0.03, 0.0], ["Te", 3.41, 1.99, 1.75], ["Te", 3.41, 1.99, -1.76], ["Te", -0.1, -4.14, -1.79], ["Te", -0.1, -4.14, 1.79]]}}}, "notes": {"on all the methods": ["Charges from +2 to −2 were calculated, in a supercell of 54 atoms whose images lie 10.6 Å apart. There, at one mean-value k-point, away from Γ, VASP relaxed 71 defect structures with PBEsol, and then, with r²SCAN+rVV10, the best at each charge that the defect held. A relaxation stops, often at its first step in the second functional, once it is predicted to gain under 4 meV more in the first or 8 meV in the second (16 after its first step), and that gain is counted. One that runs out of steps may have up to 50 meV left. The size correction (after Kumagai and Oba) uses a static permittivity of 9 to 20 by axis. That correction takes the crystal as uniform, and served for the search's comparisons of sites, structures and spins in PBEsol and r²SCAN+rVV10, and for relaxation energies. For the formation energies and levels it was then replaced, in each functional and supercell, by a like correction for a Gaussian charge in a stack of dielectric slabs, one for each layer, with 0.5 Å of vacuum between them and the same overall permittivities. That includes a dipole across the nearest gap between layers, whose size was matched to the far atoms' potentials. None of the tests against measurements used the slabs. Of the structures in PBEsol, 40 began from random distortions, at charges of +1, 0, −1 and −2, and twelve of these came to no usable end. Where PBEsol left other forms near the best there, the lowest few were relaxed in r²SCAN+rVV10 too. That stage, with its finds carried to nearby charges, lowered the first supercell's own state by 0.38 eV at −1. Since the first supercell's size can decide between close structures, one more of them, at a charge of 0, was relaxed in r²SCAN+rVV10 in a larger one too. No clearly lower state came of that.", "Only the nearest neighbours are listed, so longer bonds may be left out.", "Every value leaves out spin–orbit coupling, which in r²SCAN+rVV10 hardly changes the host's gap.", "The host was relaxed with its symmetry kept. On a coarser k-mesh that both codes took, VASP's gap with the supercell's PAW files differs from our DFT code's in HSE06 by −0.004 eV (−0.3%), and in DD-RSH-CAM by +0.008 eV (+0.7%).", "DD-RSH-CAM's share of exact exchange comes from the electronic permittivity in r²SCAN, and wasn't made self-consistent. Fitted to the screening in the random-phase approximation on r²SCAN's bands, its inverse range is 1.32 Å⁻¹.", "The search can still miss a lower structure. In 91 settled defects of a random sample, twelve further random starting structures at each charge that they held lowered the least energy at some Fermi level by over 0.1 eV in 11, in r²SCAN's first supercell. The median of those falls was 0.4 eV (17% of the gap), and the largest 1.9 eV. Counting unstable charges too, 27 of 424 states fell by over 0.1 eV. This record's values include no such further random structures.", "At a charge of −1, the stage with random starts replaced the search's earlier state, for a gain of under 0.5 eV. That earlier state didn't go on to any larger supercell or hybrid, where it could be the lower. ", "To scale any error here, 0.1 eV is 8.4% of this crystal's gap in HSE06. The tests and other runs of ours that the methods' notes cite mostly used earlier builds of the programs."], "on r²SCAN+rVV10": ["At a charge of +1 and 0, HSE06's search found another spin lower, by up to 0.26 eV. That may not have been run or counted in r²SCAN, so its energy there may be too high, and a level wrong or missing.", "Aligned by the mean electrostatic potential, HSE06's valence-band top lies 0.25 eV below r²SCAN+rVV10's, and its conduction-band bottom 0.08 eV above r²SCAN+rVV10's, whose gap is 0.86 eV with the supercell's settings. Unless it is said below, a deep level stays put while those edges move, so its depth changes by that edge's shift.", "With r²SCAN+rVV10, VASP also relaxed the states that are stable or nearly so in a larger supercell, of 114 atoms whose images lie 15.4 Å apart, and corrected them likewise. That changed their energies by +0.03 eV at +1, 0.00 eV at 0, +0.04 eV at −1 and −0.05 eV at −2. In that cell they and the perfect crystal were last relaxed with four k-points in place of one, which by itself changed their energies by up to 0.01 eV, except that a state with a trapped or a widely spread carrier kept one, and takes that change from a state without it. The results include those changes, while the structures and the relaxation that follows a capture are the first cell's. Any other charge takes the change of the nearest one that was repeated. Counting from the valence-band top, the first cell alone gave (0/−1) at 0.55 eV. Not all of that is settled.", "It isn't known whether the defect can turn positive.", "At a charge of 0, with two unpaired electrons and 47% of the atoms' spin on one Cr, it has 6 Te at 2.65 to 2.71 Å, where Mo had 6 Te at 2.72 Å. At a charge of −1, with one unpaired electron and 60% of the atoms' spin on one Cr, it has 6 Te at 2.67 Å, where Mo had 6 Te at 2.72 Å. At a charge of −2, with two unpaired electrons and 52% of the atoms' spin on one Cr, it has 6 Te at 2.67 Å, where Mo had 6 Te at 2.72 Å.", "The following capture's numbers are only for information, and aren't settled, since the energy of one of its two charges isn't. At a charge of 0 the defect can capture an electron from the conduction-band bottom, which frees 0.60 eV. The atoms then move, by 2.5 amu^½ Å in mass-weighted distance, and give 0.05 eV to phonons, so the emission peaks at 0.55 eV. They relax too little within the cell for the phonons' energy to be told from noise, but by a classical estimate the band is 0.12 eV wide at half its height at 300 K. As it came, that energy is 20 meV, for a Huang–Rhys factor of 2.5, which is only for information. The two states' parabolas cross 1.5 eV up, which is the classical barrier to capture without light. Any error in HSE06's gap passes into these energies.", "Each layer's mean position in its plane was held, since in a supercell one defect can make whole layers slide, as it couldn't in a large crystal. Where Cr has a partly filled d or f shell, its levels are less sure, since r²SCAN misplaces such a shell. The spin isn't settled, since in the first supercell, with no unpaired electrons the charge of 0 lies only about 0.01 eV higher than with two. At a charge of +1 a state with one unpaired electron lay lowest in PBEsol, but had some of its charge in a band. So the one that was kept, with three unpaired electrons, may be an excited state, and that charge more stable than it seems. That near the conduction-band bottom, and at so high a charge, (−1/−2) may not lie in the gap at all, given the error of the correction for the cell's size.", "At a charge of 0 a second code found a lower spin state, so that charge's energy and levels aren't settled. That charge may be the lowest in mid-gap, so the energy there isn't settled.", "These numbers aren't settled, and are only for information. The charges that came out stable are 0, −1 and −2. Counted from the valence-band top, the runs put the level (0/−1) at 0.59 eV. In mid-gap the formation energy came out at 1.26 eV.", "No formation energy is given at a charge of +1, where the spin that lay lowest in PBEsol had some of its charge in a band, so that the one that was kept may be an excited state.", "The level (−1/−2) lies inside r²SCAN's own conduction band, and would leave the gap if it moved with that edge to HSE06's.", "The chemical potentials rest on energies at 0 K in r²SCAN+rVV10, by our DFT code, of the elements, the host and any competing phases, each relaxed within its symmetry and searched for lower magnetic states in small cells. Those phases were picked from lists of known and predicted crystals by earlier calculations and learned potentials' estimates, so one may have been missed. Unmeasured cells that seem to be only the host with a little of the guest weren't counted.", "The potentials depend on a compound of which our lists have no measured structure. If it isn't really so stable, the defect would usually cost less."], "on HSE06": ["Our DFT code then relaxed the perfect cell and eight of the defect's structures in HSE06, on the same lattice but without dispersion forces. The perfect cell's atoms moved by up to 0.02 Å, which gained 0.14 eV, and the defect's structures were given the same moves beforehand. The valence-band top and the gap of 1.21 eV are HSE06's by our DFT code for the crystal's own cell, whose atoms were relaxed likewise, but on a k-mesh and with its symmetry kept. That widened the gap by 0.02 eV.", "At each structure's end our DFT code searched for a lower electronic state, with the net spin free. The atoms were held in that search, so it can miss a state that is lower only once they have moved. At a charge of +1 the state that counts is that search's, with one unpaired electron, and lies 0.24 eV below the state with three unpaired electrons from which the search began, which is part of its gain on relaxing. At a charge of 0 the state that counts is that search's, with opposed moments and no net spin, and lies 0.26 eV below the state with two unpaired electrons from which the search began, which is part of its gain on relaxing.", "With r²SCAN+rVV10, VASP also relaxed the states that are stable or nearly so in a larger supercell, of 114 atoms whose images lie 15.4 Å apart, and corrected them likewise. That changed their energies by +0.03 eV at +1, 0.00 eV at 0, +0.04 eV at −1 and −0.05 eV at −2. In that cell they and the perfect crystal were last relaxed with four k-points in place of one, which by itself changed their energies by up to 0.01 eV, except that a state with a trapped or a widely spread carrier kept one, and takes that change from a state without it. HSE06 wasn't run in that cell, and its energies at those charges are given the same changes. Any other charge takes the change of the nearest one that was repeated.", "As the Fermi level rises through the gap, the defect's charge seems to go from 0 to −1, then −2. (0/−1) isn't settled, and came out 0.73 eV above the valence-band top and 0.48 eV below the conduction-band bottom. (−1/−2) isn't settled, and came out 0.84 eV above the valence-band top and 0.37 eV below the conduction-band bottom. No positive state was found to be stable in the gap (though the crossing (+1/0) lies only 0.06 eV inside the valence band).", "Counting from the valence-band top, the study from r²SCAN+rVV10's energies, in HSE06's gap of 1.19 eV on r²SCAN's structure, has (0/−1) at 0.59 eV; (−1/−2) at 1.13 eV. Not all of that study's levels are settled.", "At a charge of 0, it has 6 Te at 2.69 Å, where Mo had 6 Te at 2.71 Å. At a charge of −1, with one unpaired electron and 44% of the atoms' spin on one Cr, it has 6 Te at 2.67 to 2.71 Å, where Mo had 6 Te at 2.71 Å. At a charge of −2, with two unpaired electrons and 42% of the atoms' spin on one Cr, it has 6 Te at 2.67 to 2.73 Å, where Mo had 6 Te at 2.71 Å.", "The defect's own relaxation in HSE06 gained 0.32 eV at +1, 0.29 eV at 0, 0.11 eV at −1 and 0.10 eV at −2.", "The following capture's numbers are only for information, and aren't settled, since its level isn't. At a charge of −1 the defect can capture a hole from the valence-band top, which frees 0.73 eV. The atoms then move, by 2.7 amu^½ Å in mass-weighted distance, and give 0.12 eV to phonons, so the emission peaks at 0.61 eV. By the forces that set off that motion, the phonons' mean energy is 17 meV, and so the Huang–Rhys factor is 6.9. That makes the band 0.11 eV wide at half its height in the cold, and 0.19 eV at 300 K. The two states' parabolas cross 0.78 eV up, which is the classical barrier to capture without light. Any error in HSE06's gap passes into these energies.", "Each layer's mean position in its plane was held, since in a supercell one defect can make whole layers slide, as it couldn't in a large crystal. Where Cr has a partly filled d or f shell, its levels are less sure, since its starting structures and spins come from semilocal functionals, and a hybrid too can misplace such a shell. ", "These further numbers aren't settled. Another state at a charge of +1 isn't counted, since a carrier is held only weakly or loosely, and a distortion that wasn't calculated might trap it. If it is counted, then by HSE06's own states, at +1, 0, −1 and −2, the uncounted state at a charge of +1 misses being stable by 0.12 eV. The energy of so spread a hole depends on the cell. At its one k-point, the perfect crystal's highest filled level lies 0.14 eV below the valence-band top, and the hole gains up to 0.09 eV by exchange with itself."], "on DD-RSH-CAM": ["Our DFT code then relaxed the perfect cell and eight of the defect's structures in DD-RSH-CAM, on the same lattice but without dispersion forces. The perfect cell's atoms moved by up to 0.02 Å, which gained 0.09 eV, and the defect's structures were given the same moves beforehand. The valence-band top and the gap of 1.14 eV are DD-RSH-CAM's by our DFT code for the crystal's own cell, whose atoms were relaxed likewise, but on a k-mesh and with its symmetry kept. That widened the gap by 0.01 eV. DD-RSH-CAM's share of exact exchange falls from 100% at short range to 6% at long range, which is the inverse of the crystal's electronic permittivity, and is half way between at 0.4 Å. Where a band edge is made of d levels whose shell isn't full, DD-RSH-CAM's gap can be far too wide: by 1 to 3 eV in the monoxides from MnO to NiO (Liu et al., 2020, J. Phys.: Condens. Matter 32, 015502). In our tests it is 0.7 eV too wide in TiO₂, whose shell is empty, and in LiCoO₂, whose cobalt has no moment, it is 6.5 eV where HSE06 gives 4.2.", "At each structure's end our DFT code searched for a lower electronic state, with the net spin free. The atoms were held in that search, so it can miss a state that is lower only once they have moved. At a charge of +1 the state that counts is that search's, with one unpaired electron, and lies 0.17 eV below the state with three unpaired electrons from which the search began, which is part of its gain on relaxing. At a charge of 0 the state that counts is that search's, with opposed moments and no net spin, and lies 0.20 eV below the state with two unpaired electrons from which the search began, which is part of its gain on relaxing.", "With r²SCAN+rVV10, VASP also relaxed the states that are stable or nearly so in a larger supercell, of 114 atoms whose images lie 15.4 Å apart, and corrected them likewise. That changed their energies by +0.03 eV at +1, 0.00 eV at 0, +0.04 eV at −1 and −0.05 eV at −2. In that cell they and the perfect crystal were last relaxed with four k-points in place of one, which by itself changed their energies by up to 0.01 eV, except that a state with a trapped or a widely spread carrier kept one, and takes that change from a state without it. DD-RSH-CAM wasn't run in that cell, and its energies at those charges are given the same changes. Any other charge takes the change of the nearest one that was repeated.", "As the Fermi level rises through the gap, the defect's charge seems to go from 0 to −1, then −2. (0/−1) isn't settled, and came out 0.64 eV above the valence-band top and 0.50 eV below the conduction-band bottom. (−1/−2) isn't settled, and came out 0.75 eV above the valence-band top and 0.39 eV below the conduction-band bottom. No positive state was found to be stable in the gap (though the crossing (+1/0) lies only 0.04 eV inside the valence band).", "Counting from the valence-band top, the study from r²SCAN+rVV10's energies, in HSE06's gap of 1.2 eV, has (0/−1) at 0.59 eV; (−1/−2) at 1.13 eV. That puts (0/−1) 0.60 eV and (−1/−2) 0.06 eV below HSE06's conduction-band bottom. Not all of that study's levels are settled.", "At a charge of 0, it has 6 Te at 2.70 to 2.73 Å, where Mo had 6 Te at 2.71 Å. At a charge of −1, with one unpaired electron and 42% of the atoms' spin on one Cr, it has 6 Te at 2.70 to 2.73 Å, where Mo had 6 Te at 2.71 Å. At a charge of −2, with two unpaired electrons and 40% of the atoms' spin on one Cr, it has 6 Te at 2.70 to 2.75 Å, where Mo had 6 Te at 2.71 Å.", "The defect's own relaxation in DD-RSH-CAM gained 0.34 eV at +1, 0.27 eV at 0, 0.19 eV at −1 and 0.17 eV at −2.", "The following capture's numbers are only for information, and aren't settled, since its level isn't. At a charge of −1 the defect can capture a hole from the valence-band top, which frees 0.64 eV. The atoms then move, by 2.6 amu^½ Å in mass-weighted distance, and give 0.08 eV to phonons, so the emission peaks at 0.56 eV. They relax too little within the cell for the phonons' energy to be told from noise, but by a classical estimate the band is 0.15 eV wide at half its height at 300 K. As it came, that energy is 18 meV, for a Huang–Rhys factor of 4.4, which is only for information. The two states' parabolas cross 0.99 eV up, which is the classical barrier to capture without light. Any error in DD-RSH-CAM's gap passes into these energies.", "Each layer's mean position in its plane was held, since in a supercell one defect can make whole layers slide, as it couldn't in a large crystal. Where Cr has a partly filled d or f shell, its levels are less sure, since its starting structures and spins come from semilocal functionals, and a hybrid too can misplace such a shell. "]}, "run_times": ["HSE06 single point, with a search for lower states, in our DFT code, 2 runs (54 atoms): 870 to 1,398 s each on 8 vCPUs (AMD EPYC, Intel Xeon).", "HSE06 relaxation, with a search for lower states, in our DFT code, 9 runs (54 atoms): 1,065 to 9,098 s each on 8 vCPUs (AMD EPYC, Intel Xeon).", "HSE06 band edges of the host in our DFT code, 2 runs (6 atoms): 13 to 50 s each on 16 vCPUs (Intel Xeon).", "HSE06 relaxation of the host's own cell in our DFT code (6 atoms): 12 s on 8 vCPUs (AMD EPYC).", "DD-RSH-CAM single point, with a search for lower states, in our DFT code, 2 runs (54 atoms): 1,402 to 1,926 s each on 8 vCPUs (AMD EPYC, Intel Xeon).", "DD-RSH-CAM relaxation, with a search for lower states, in our DFT code, 9 runs (54 atoms): 1,566 to 13,842 s each on 8 vCPUs (AMD EPYC, Intel Xeon).", "DD-RSH-CAM band edges of the host in our DFT code, 2 runs (6 atoms): 21 to 59 s each on 16 vCPUs (Intel Xeon).", "DD-RSH-CAM relaxation of the host's own cell in our DFT code (6 atoms): 12 s on 8 vCPUs (AMD EPYC).", "HSE06 single point of a reference in our DFT code, 2 runs (1 to 2 atoms): 22 to 29 s each on 8 vCPUs (AMD EPYC).", "r²SCAN+rVV10 single point, with a search for lower states, in our DFT code, 4 runs (54 atoms): 115 to 587 s each on 8 vCPUs (AMD EPYC, AMD EPYC 9755, Intel Xeon).", "r²SCAN+rVV10 single point of a reference in our DFT code, 2 runs (1 to 2 atoms): 5 to 6 s each on 8 vCPUs (AMD EPYC)."]}